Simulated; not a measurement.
{"formula": "Cu2HgGeTeSe3", "space_group": "Cm", "property": "orbital make-up of the electronic states", "method": {"name": "r²SCAN+rVV10, with Löwdin's projections of the states", "program": "our DFT code", "known_error": "In our tests on 61 crystals, our DFT code and VASP agreed within 0.05 eV on a centre and 1 point on a share nine times in ten, but another choice of orbitals often changes a share by 10 to 60% of itself, and typically moves a centre by 0.1 eV, or by 0.3 for an early metal's d and 0.7 for a metal's p."}, "notes": ["Our DFT code projects the states on free atoms' orbitals, made orthogonal by Löwdin's method, and our own script averages over energy, so counts and shares are approximate.", "A shell's centre is the mean energy of the middle 80% of its filled states, over all its element's atoms, and its marks are the means around their 10% and 90% points. Its count includes its share of the bonds, so a formally empty shell has one too.", "Energies are from the Fermi level, and states are counted down to −12 eV, or −17 for Hg 5d, Ge 4s, Ge 4p, Te 5s, Te 5p and Se 4p. A shell may have gaps between its marks, so its centre is a mean and needn't be a level. Weight in a distant band can pull a mark far out, and the centre too.", "Densities of states are of both spins, and are converged to about 5%, except beside narrow peaks and in dips. Those at the Fermi level are averaged over about 0.1 eV, so beside a steep edge they take in its tail.", "The rest of the states lies in shells that aren't named, such as most elements' outer s, or in no orbital, as between the atoms. Most metals' empty p shells aren't projected on, so their neighbours' counts and shares take in part of that weight.", "These states are calculated without spin–orbit coupling, which would split Hg 5d, Se 4p and Te 5p.", "The remaining notes are on the crystal's structure and ground state.", "r²SCAN+rVV10 puts Cu's and Ag's filled d levels too high, so such a compound's gap is typically 0.6 to 1.1 eV too narrow, and can close."], "values": {"filled_shells": {"Cu 3d": {"electrons_per_atom": 9.8, "centre_eV": -2.23, "lower_mark_eV": -3.8, "upper_mark_eV": -1.1}, "Hg 5d": {"electrons_per_atom": 10.0, "centre_eV": -7.41, "lower_mark_eV": -7.6, "upper_mark_eV": -6.4}, "Ge 4s": {"electrons_per_atom": 1.4, "centre_eV": -10.02, "lower_mark_eV": -14.8, "upper_mark_eV": -5.1}, "Ge 4p": {"electrons_per_atom": 2.3, "centre_eV": null, "lower_mark_eV": null, "upper_mark_eV": -2.0}, "Te 5s": {"electrons_per_atom": 1.8, "centre_eV": -11.87, "lower_mark_eV": -12.3, "upper_mark_eV": -6.4}, "Te 5p": {"electrons_per_atom": 4.5, "centre_eV": -3.32, "lower_mark_eV": -6.4, "upper_mark_eV": -0.8}, "Se 4p": {"electrons_per_atom": 4.7, "centre_eV": -3.82, "lower_mark_eV": -6.6, "upper_mark_eV": -1.1}}, "states_at_the_fermi_level_per_eV_per_atom": 0.011, "mean_states_per_eV_per_atom_in_ranges_from_the_fermi_level": {"−1.5 to 0 eV": 0.61, "−0.3 to 0 eV": 0.11, "0 to 0.3 eV": 0.007, "0 to 1.5 eV": 0.18}, "shares_at_the_fermi_level_percent": {"Se 4p": 39, "Cu 3d": 34, "Te 5p": 18, "Hg 5d": 1, "Ge 4p": 1, "Ge 4s": 1, "the rest": 5}, "states_at_the_fermi_level_per_eV_per_atom_of_its_element": {"Cu 3d": 0.015, "Hg 5d": 0.001, "Ge 4s": 0.001, "Ge 4p": 0.001, "Te 5s": 0.0, "Te 5p": 0.016, "Se 4p": 0.011}}, "structure": {"cell": {"a": 8.31, "b": 8.282, "c": 6.941, "beta": 126.05}, "sites": [["Cu", "4b", 0, 0.236, 0], ["Hg", "2a", 0.49, 0, 0.483], ["Ge", "2a", 0.9752, 0, 0.4796], ["Te", "2a", 0.3611, 0, 0.7716], ["Se", "2a", 0.8885, 0, 0.7549], ["Se", "4b", 0.3536, 0.2706, 0.2137]], "relaxed_in": "r²SCAN+rVV10", "starting_structure": "a calculated one from the Open Quantum Materials Database"}, "ground_state": {"method": "r²SCAN+rVV10", "program": "our DFT code", "energy_above_hull_meV_per_atom": 25, "magnetic_order": "none"}, "notes_on_the_results": {"notes": ["Part of Ge 4p lies far down, among the s bands, which pull its lower mark down to −13.8 eV, and can pull its centre too, which comes out at −5.91 eV, so neither is given as a value.", "Within 1.5 eV of the Fermi level the density of states, per eV and atom and averaged over about 0.1 eV, is highest (1.10) at the lower end of that range. Within 1.5 eV of the Fermi level it is lowest (0.005) at +0.10 eV."]}, "run_times": {"this_property": ["Our DFT code, r²SCAN+rVV10 single point with density of states (8 atoms, 7×7×7 k-mesh, 2,028-point k-mesh for the density of states): 71 s on 16 vCPUs (AMD EPYC)."]}}